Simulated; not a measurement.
{"formula": "Bi2Mo3O12", "space_group": "P2_1/c", "property": "spin–orbit splittings at the band edges", "method": {"name": "r²SCAN with spin–orbit coupling", "program": "dft", "known_error": "In our tests on 11 semiconductors with no atom heavier than tellurium, r²SCAN's split-off energies were typically 5% under the measured ones (in Carrier and Wei, arXiv:cond-mat/0403409), while its gaps are usually too narrow, and its spin splittings have had only one test against measurement (Sakano et al., arXiv:1205.3005)."}, "notes": ["The bands, and so the gap, were made self-consistent with spin–orbit coupling, with no atom moved.", "The crystal has an inversion, which with time reversal keeps every level twofold, so no band's spins are split.", "Coordinates of k are in the reciprocal axes of the conventional cell.", "The remaining notes are on the crystal's structure and ground state.", "With spin–orbit coupling a gap in r²SCAN is usually too narrow, so it needn't be nearer the real one than the gap without."], "caution": "The crystal's structure or ground state is in some doubt; see the notes after the results.", "structure": {"cell": {"a": 7.709, "b": 11.463, "c": 11.951, "beta": 114.61}, "sites": [["Bi", "4e", 0.09, 0.1294, 0.4181], ["Bi", "4e", 0.2634, 0.6329, 0.7562], ["Mo", "4e", 0.0435, 0.6139, 0.4191], ["Mo", "4e", 0.2601, 0.1321, 0.8006], ["Mo", "4e", 0.4241, 0.6501, 0.1073], ["O", "4e", 0.0444, 0.2087, 0.8007], ["O", "4e", 0.0606, 0.0542, 0.2394], ["O", "4e", 0.1276, 0.2108, 0.0783], ["O", "4e", 0.1345, 0.5493, 0.5777], ["O", "4e", 0.1564, 0.0584, 0.6603], ["O", "4e", 0.2219, 0.6962, 0.1489], ["O", "4e", 0.2319, 0.7043, 0.4328], ["O", "4e", 0.2962, 0.5606, 0.9791], ["O", "4e", 0.3035, 0.0289, 0.9111], ["O", "4e", 0.3754, 0.2069, 0.4284], ["O", "4e", 0.4568, 0.0503, 0.2799], ["O", "4e", 0.4881, 0.185, 0.7973]], "relaxed_in": "r²SCAN", "starting_structure": "a calculated one from the Materials Project"}, "values": {"r²SCAN_gap_without_the_coupling_eV": 2.9, "r²SCAN_gap_with_the_coupling_eV": 2.72, "valence_top_at": "near k = (0.15, 0, 0.4)", "conduction_bottom_at": "near k = (0.08, 0, 0.25)", "valence_spin_splitting_meV": 0, "valence_spin_splitting_coefficient_α_eV_Å": 0, "conduction_spin_splitting_meV": 0, "conduction_spin_splitting_coefficient_α_eV_Å": 0}, "measured": ["Measured: band gap 2.88 eV."], "ground_state": {"method": "r²SCAN", "program": "dft", "energy_above_hull_meV_per_atom": 0, "magnetic_order": "none"}, "notes_on_the_results": {"notes": ["Without the coupling, neither edge is a threefold level that lies clear of the other bands, so no split-off energy is given.", "The remaining notes are on the crystal's structure and ground state.", "The ground state's band edges weren't searched for again with spin–orbit coupling, so its gap with that may be too wide.", "Without spin–orbit coupling, a wide gap in r²SCAN of an oxide of Bi is typically within about 10% of the measured edge of absorption."]}, "run_times": {"this_property": ["r²SCAN+SOC single point with band energies (68 atoms, 12 k-points, with a search for the band edges over many further k-points): 98 s on 16 vCPUs (AMD EPYC)."]}}